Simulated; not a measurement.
{"formula": "BaVSeS2", "space_group": "Amm2", "property": "relaxed structure and formation energy", "method": {"name": "r²SCAN", "program": "dft", "known_error": "On magnetic metals in our tests, it missed measured formation enthalpies by 0.08 eV per atom and volumes by 2% on average. Its competing phases and elements may have used one too. Put on one zero, their energies agreed within 0.13 meV per atom in nine of ten, but about one magnetic run in fifty ended in another state."}, "notes": ["A learned potential took the relaxation's first steps, and DFT finished it. No distortion of lower symmetry was looked for, except any that an order of spins or orbitals brings, so the crystal may be unstable against one.", "The hull is built from a list of measured and predicted phases of these elements, in the same method. Most of those were relaxed by a learned potential and then loosely by DFT, which in a few left the potential's cell as it was.", "In our tests the cohesive energies of 22 transition metals missed by 0.4 eV per atom on average, and a compound carries its elements' errors in proportion.", "The states at the Fermi level are averaged over about 0.1 eV.", "A label such as Ba1 counts that element's sites, in the structure's order.", "The formation energy is relative to bcc Ba, bcc V, trigonal Se and orthorhombic S₈.", "Our list of phases has no other structure of this formula, so none was compared.", "The relaxed crystal is itself among the listed phases, one from the Materials Project.", "Without a U, r²SCAN can turn an insulating sulfide or selenide with moments into a metal, as r²SCAN did GaV₄S₈ in our tests, though most such metals had no gap in HSE06 either.", "r²SCAN can give a metal moments that are too large, or that the real one lacks, and can choose the wrong order."], "values": {"formation_energy_eV_per_atom": -1.568, "energy_above_hull_meV_per_atom": 54, "cohesive_energy_eV_per_atom": 4.6, "band_gap_eV": 0.0, "states_at_fermi_level_per_eV_per_atom": 0.42, "unenhanced_sommerfeld_coefficient_mJ_per_K2_per_mol_of_atoms": 0.99, "density_g_per_cm3": 4.69, "volume_Å3_per_atom": 23.47, "magnetic_order": "ferromagnetic", "kind_of_order_is_decided_in_this_method": true, "net_moment_μB_per_formula_unit": 1.02, "dimensions_of_bonding": 3, "is_polar": true, "nearest_neighbours_Å": {"V–S": 2.33, "V–Se": 2.55, "Ba–S": 3.36}, "neighbours": {"Ba1": "8 S (2 at 3.38, 4 at 3.54 and 2 at 3.64 Å) and 4 Se (2 at 3.40 and 2 at 3.41 Å) [BaS₈Se₄ anticuboctahedron]", "Ba2": "8 S at 3.36 to 3.60 Å and 4 Se at 3.50 Å [BaS₈Se₄ anticuboctahedron]", "V": "4 S (1 at 2.33, 2 at 2.37 and 1 at 2.39 Å), 2 Se at 2.55 Å and 2 V at 2.86 and 3.01 Å [VS₄Se₂ octahedron, angles 85 to 95°]", "Se": "2 V at 2.55 Å (72° apart) and 4 Ba (1 at 3.40, 1 at 3.41 and 2 at 3.50 Å)", "S1, S2 and S3": "2 V at 2.33 to 2.39 Å (74 to 80° apart) and 4 Ba at 3.36 to 3.64 Å"}, "lowest_mixture_of_other_formulas": [{"formula": "Ba3V2Se3S4", "space_group": "P6_3", "share_of_atoms": 0.457, "formation_energy_eV_per_atom": -1.755, "structure_is_by_analogy": true}, {"formula": "Ba3V2S7", "space_group": "P6_3", "share_of_atoms": 0.229, "formation_energy_eV_per_atom": -1.826, "structure_is_by_analogy": true}, {"formula": "V3S4", "space_group": "C2/m", "share_of_atoms": 0.2, "formation_energy_eV_per_atom": -1.304, "structure_is_from": "the Materials Project"}, {"formula": "BaSe3", "space_group": "P-42_1m", "share_of_atoms": 0.114, "formation_energy_eV_per_atom": -1.241, "structure_is_from": "the Materials Project"}], "energy_above_that_mixture_meV_per_atom": 54}, "structure": {"cell": {"a": 5.875, "b": 6.757, "c": 11.827}, "sites": [["Ba", "2a", 0, 0, 0], ["Ba", "2b", 0.5, 0, 0.3307], ["V", "4c", 0.2562, 0, 0.6569], ["Se", "4d", 0, 0.2453, 0.2523], ["S", "2a", 0, 0, 0.5066], ["S", "2b", 0.5, 0, 0.8187], ["S", "4e", 0.5, 0.2432, 0.5788]], "relaxed_in": "r²SCAN", "before_relaxation": {"source": "a calculated one from the Materials Project", "space_group": "Amm2", "cell": {"a": 5.674, "b": 7.028, "c": 11.936}, "sites": [["Ba", "2a", 0, 0, 0], ["Ba", "2b", 0.5, 0, 0.3374], ["V", "4c", 0.2769, 0, 0.6621], ["Se", "4d", 0, 0.2486, 0.2547], ["S", "2a", 0, 0, 0.5123], ["S", "2b", 0.5, 0, 0.8266], ["S", "4e", 0.5, 0.2447, 0.582]]}}, "notes_on_the_results": {"notes": ["Through its 4 Se and 8 S, each Ba shares faces with 8 Ba and 6 V, and corners with 6 Ba and 6 V. Through its 2 Se and 4 S, V shares faces with 6 Ba and 2 V, and corners with 6 Ba."]}, "run_times": {"relaxation_and_ground_state": ["The learned potential PET-OMat, first guess at the structure, which DFT may not use (10 atoms): 10 s on 4 vCPUs (Intel Xeon).", "r²SCAN single point, 3 runs (10 atoms): from 12 s (48 k-points, spin-polarised) to 21 s (192 k-points, spin-polarised, light settings) on 4 vCPUs (AMD EPYC), summing to 54 s.", "r²SCAN single point, 22 runs (spin-polarised): from 13 s (10 atoms, 252 k-points, light settings) to 2.2 min (40 atoms, 128 k-points) on 16 vCPUs (AMD EPYC), summing to 12 min.", "r²SCAN relaxation, 4 runs (spin-polarised): from 22 s (10 atoms, 160 k-points, 7 steps) to 87 s (20 atoms, 96 k-points, 9 steps) on 16 vCPUs (AMD EPYC), summing to 3.5 min.", "r²SCAN single point with band energies (10 atoms, 512 k-points, bands at 173 k-points, spin-polarised): 49 s on 16 vCPUs (AMD EPYC).", "Together these used 4.6 vCPU-hours."]}}